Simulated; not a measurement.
{"formula": "NaCeP2Se6", "space_group": "P2_1/c", "property": "relaxed structure and ground state", "method": {"name": "PBE0", "program": "dft", "in_general": "The crystal is relaxed with density functional theory in a plane-wave PAW code, using PBE0, a hybrid functional with a quarter of exact exchange, with spin. DFT starts from a learned potential's guess (PET-MAD or PET-OMat) where that lies near the starting structure, and from the starting structure too where the guess goes far. A few collinear magnetic orders are tried wherever a moment survives, and the relaxation keeps the starting symmetry unless such an order lowers it. All this is at 0 K, for perfectly ordered crystals, without zero-point energy, spin–orbit coupling, a Hubbard U or long-range dispersion forces. Here r²SCAN relaxes each crystal first and searches its magnetic orders. PBE0 then relaxes it again on a coarser k-mesh, and its energy is corrected to the usual mesh by the change that r²SCAN shows between the two. In HSE06, where we tested it, that leaves an error of about 2 meV per atom in an insulator, and up to 20 in a metal. Where both functionals give a crystal no moments and a gap of over 0.15 eV, and r²SCAN shows that the coarser mesh displaces its structure, that is corrected in the same way.", "caveats": ["Elemental Ce has several states of the f electrons in PBE0, and we haven't checked that the lowest is found. So a formation energy is less sure than usual."]}, "notes": ["Ce's 4f electrons are in the valence. Functionals often place such levels poorly, and we haven't tested PBE0 on them.", "Elemental Ce has several states of the f electrons in PBE0, and we haven't checked that the lowest is found. So a formation energy is less sure than usual."], "values": {"volume_Å3_per_atom": 26.47, "density_g_per_cm3": 4.38, "formation_energy_eV_per_atom": -0.942, "band_gap_eV": 3.68, "least_direct_gap_eV": 3.74, "magnetic_order": "ferromagnetic", "net_spin_moment_μB_per_formula_unit": 1.0, "largest_atomic_spin_moment_μB": 1.0}, "structure": {"cell": {"a": 12.636, "b": 7.79, "c": 11.775, "beta": 113.99}, "sites": [["Na", "4e", 0.1511, 0.1101, 0.3594], ["Ce", "4e", 0.3453, 0.6073, 0.581], ["P", "4e", 0.2001, 0.6119, 0.233], ["P", "4e", 0.3232, 0.0961, 0.7387], ["Se", "4e", 0.0994, 0.5066, 0.3272], ["Se", "4e", 0.1226, 0.6971, 0.0411], ["Se", "4e", 0.2133, 0.2107, 0.1125], ["Se", "4e", 0.3125, 0.6829, 0.8434], ["Se", "4e", 0.4079, 0.1893, 0.9297], ["Se", "4e", 0.4499, 0.5281, 0.1814]], "relaxed_in": "PBE0", "starting_structure": "a measured one from the Crystallography Open Database", "before_relaxation": {"space_group": "P2_1/c", "cell": {"a": 12.142, "b": 7.698, "c": 11.74, "beta": 111.55}, "sites": [["Na", "4e", 0.1402, 0.1071, 0.3767], ["Ce", "4e", 0.3431, 0.6059, 0.5885], ["P", "4e", 0.1934, 0.6123, 0.249], ["P", "4e", 0.3186, 0.0991, 0.7478], ["Se", "4e", 0.0863, 0.5017, 0.3432], ["Se", "4e", 0.1132, 0.7015, 0.0594], ["Se", "4e", 0.2031, 0.2074, 0.1269], ["Se", "4e", 0.3101, 0.6794, 0.8541], ["Se", "4e", 0.4062, 0.1951, 0.9365], ["Se", "4e", 0.4485, 0.5257, 0.182]]}}, "measured": ["Measured at an unlisted temperature: a = 12.142 Å, b = 7.698 Å, c = 11.740 Å and β = 111.55° (Aitken et al., Inorganic Chemistry, 2001; COD 4317421). The relaxed volume is 3.8% larger. In the measured cell, the relaxed fractional coordinates put every atom within 0.29 Å of its measured place."], "notes_on_the_results": {"notes": ["Relaxed NaCeP₂Se₆: space group P2_1/c, 40 atoms in the primitive cell, 26.47 Å³ per atom, 4.38 g/cm³", "Neighbours: Na has 7 Se at 3.09 to 3.40 Å. Ce has 9 Se at 3.06 to 3.41 Å. P1 and P2 have 3 Se at 2.16 to 2.20 Å and 1 P at 2.23 Å. Se1 and Se3 have 1 P at 2.16 to 2.17 Å, 2 Na at 3.09 to 3.40 Å and 1 Ce at 3.09 to 3.41 Å. Se2 has 1 P at 2.17 Å, 1 Ce at 3.06 Å and 1 Na at 3.32 Å. Se4 and Se5 have 1 P at 2.18 to 2.19 Å, 1 Na at 3.12 to 3.39 Å and 2 Ce at 3.12 to 3.33 Å. Se6 has 1 P at 2.20 Å and 2 Ce at 3.12 and 3.15 Å. The shortest Ce–P distance is 3.74 Å.", "Formation energy: −0.942 eV per atom, from bcc Na (space group Im-3m), double hcp Ce (space group P6_3/mmc, ferromagnetic in the lowest state that our search found in PBE0; PBE0 puts this form 16 meV per atom lower than fcc Ce), black P (space group Cmce; measured enthalpies usually start from red P or else from white P, which lies higher) and trigonal Se (space group P3_121).", "Magnetism: ferromagnetic, with a net moment of 1.00 μB per formula unit (μ₀M = 0.044 T). The pairs that Se bridges at over 140° are Ce–Se–Ce at 6.29 Å (155°). The moments within atomic spheres, whose radii are about 0.4 of each atom's shortest bond and so grow with it, are Ce 1.00 μB. This order is the lowest that a search in r²SCAN found from 14 collinear starts. PBE0 didn't give both parallel and opposed spins in states that can be compared, so no energy between orders is given. In r²SCAN itself, the best order with opposed spins lies within 0.1 meV per Ce of parallel spins.", "r²SCAN had relaxed the crystal to 26.04 Å³ per atom.", "Band gap (PBE0): 3.68 eV, indirect, from the zone-boundary point k = (0.5, 0, 0) to a point near k = (0, 0.2, 0). Both edges belong to the majority spin. The least direct gap within one spin is 3.74 eV, at a point near k = (0, 0.2, 0). On this structure r²SCAN's gap is 0.99 eV, and direct, at the zone-boundary point k = (0.5, 0, 0). Here k is in the reciprocal axes of the conventional cell."]}, "run_times": {"this_calculation": ["The learned potential PET-MAD, first guess at the structure, which DFT may not use (40 atoms): 13 s on 4 vCPUs (Intel Xeon).", "r²SCAN single point, 21 runs: from 41 s (40 atoms, 18 k-points, light settings) to 48 min (80 atoms, 30 k-points, spin-polarised) on 16 vCPUs, summing to 2.1 h.", "r²SCAN single point, 4 runs (spin-polarised): from 6.0 min (40 atoms, 60 k-points) to 22 min (80 atoms, 30 k-points) on 32 vCPUs, summing to 48 min.", "r²SCAN relaxation (40 atoms, 24 k-points, spin-polarised, 8 steps): 13 min on 16 vCPUs (AMD EPYC).", "PBE0 single point, 2 runs (40 atoms, 2 k-points, spin-polarised): 43 to 44 min each on 16 vCPUs (AMD EPYC).", "PBE0 single point (40 atoms, 9 k-points, spin-polarised): 64 min on 32 vCPUs (AMD EPYC).", "PBEsol+U single point, with its SCF unconverged, 5 runs (40 atoms, 4 k-points, spin-polarised): 7.1 to 13 min each on 4 vCPUs, summing to 51 min.", "PBEsol+U single point, 2 runs (40 atoms, 4 k-points, spin-polarised): 6.1 to 8.8 min each on 16 vCPUs (AMD EPYC).", "PBEsol+U single point, 2 runs (40 atoms, 4 k-points, spin-polarised): 3.7 to 4.0 min each on 4 vCPUs (AMD EPYC).", "PBEsol+U search for the lowest filling of the orbitals, 2 runs (40 atoms, 4 k-points, spin-polarised, light settings): 4.0 to 5.5 min each on 4 vCPUs (AMD EPYC).", "PBE0 relaxation (40 atoms, 2 k-points, spin-polarised, 10 steps): 5.4 h on 16 vCPUs (AMD EPYC).", "r²SCAN single point, with its SCF unconverged (40 atoms, 2 k-points, spin-polarised): 3.9 min on 4 vCPUs (AMD EPYC).", "r²SCAN single point with band energies, with its SCF unconverged (40 atoms, 48 k-points, bands at 64 k-points, spin-polarised): 11 min on 16 vCPUs (AMD EPYC).", "r²SCAN single point with band energies, 2 runs (40 atoms, 48 k-points, spin-polarised): 9.4 min (bands at 28 k-points) and 25 min (bands at 64 k-points) on 32 vCPUs.", "PBE0 single point, with its SCF unconverged, 3 runs (40 atoms, 9 k-points, spin-polarised): 5.8 to 9.6 min each on 32 vCPUs (AMD EPYC), summing to 24 min.", "PBE0 single point with band energies, with its SCF unconverged (40 atoms, 9 k-points, bands at 3 k-points, spin-polarised): 18 min on 32 vCPUs (AMD EPYC).", "PBE0 single point with band energies (40 atoms, 9 k-points, bands at 3 k-points, spin-polarised): 2.5 h on 32 vCPUs (AMD EPYC).", "Together these used 337 vCPU-hours."]}}